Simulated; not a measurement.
{"formula": "Hf2Pt3", "space_group": "I4/mmm", "property": "orbital make-up of the electronic states", "method": {"name": "r²SCAN, with Löwdin's projections of the states", "program": "our DFT code", "known_error": "In our tests on 61 crystals, our DFT code and VASP agreed within 0.05 eV on a centre and 1 point on a share nine times in ten, but another choice of orbitals often changes a share by 10 to 60% of itself, and typically moves a centre by 0.1 eV, or by 0.3 for an early metal's d and 0.7 for a metal's p."}, "notes": ["Our DFT code projects the states on free atoms' orbitals, made orthogonal by Löwdin's method, and our own script averages over energy, so counts and shares are approximate.", "A shell's centre is the mean energy of the middle 80% of its filled states, over all its element's atoms, and its marks are the means around their 10% and 90% points. Its count includes its share of the bonds, so a formally empty shell has one too.", "Energies are from the Fermi level, and states are counted down to −12 eV, or −17 for Hf 5d. A shell may have gaps between its marks, so its centre is a mean and needn't be a level. Weight in a distant band can pull a mark far out, and the centre too.", "Densities of states are of both spins, and are converged to about 5%, except beside narrow peaks and in dips. Those at the Fermi level are averaged over about 0.1 eV, so beside a steep edge they take in its tail.", "The rest of the states lies in shells that aren't named, such as most elements' outer s, or in no orbital, as between the atoms. Most metals' empty p shells aren't projected on, so their neighbours' counts and shares take in part of that weight.", "These states are calculated without spin–orbit coupling, which would split Hf 5d and Pt 5d."], "values": {"filled_shells": {"Hf 5d": {"electrons_per_atom": 2.9, "centre_eV": -3.36, "lower_mark_eV": -5.9, "upper_mark_eV": -0.6}, "Pt 5d": {"electrons_per_atom": 8.9, "centre_eV": -3.77, "lower_mark_eV": -5.6, "upper_mark_eV": -1.9}}, "states_at_the_fermi_level_per_eV_per_atom": 0.4, "mean_states_per_eV_per_atom_in_ranges_from_the_fermi_level": {"−1.5 to 0 eV": 0.5, "−0.3 to 0 eV": 0.42, "0 to 0.3 eV": 0.44, "0 to 1.5 eV": 0.51}, "shares_at_the_fermi_level_percent": {"Hf 5d": 47, "Pt 5d": 24, "the rest": 29}, "states_at_the_fermi_level_per_eV_per_atom_of_its_element": {"Hf 5d": 0.48, "Pt 5d": 0.16}}, "structure": {"cell": {"a": 3.463, "c": 14.693}, "sites": [["Hf", "4e", 0, 0, 0.3891], ["Pt", "2a", 0, 0, 0], ["Pt", "4e", 0, 0, 0.1945]], "relaxed_in": "r²SCAN", "starting_structure": "a calculated one from the Materials Project"}, "ground_state": {"method": "r²SCAN", "program": "our DFT code", "energy_above_hull_meV_per_atom": 15, "magnetic_order": "none"}, "notes_on_the_results": {"notes": ["Within 1.5 eV of the Fermi level the density of states, per eV and atom and averaged over about 0.1 eV, is highest (0.67) at +1.15 eV. Within 1.5 eV of the Fermi level it is lowest (0.40) at the Fermi level."]}, "run_times": {"this_property": ["Our DFT code, r²SCAN single point with density of states (5 atoms, 11×11×11 k-mesh, 19×19×19 k-mesh for the density of states): 22 s on 16 vCPUs (Intel Xeon)."]}}